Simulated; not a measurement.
{"formula": "RbCdCrF6", "space_group": "Imma", "property": "relaxed structure and formation energy", "method": {"name": "r²SCAN+U (U = 1 eV on Cr)", "program": "dft", "known_error": "On oxides and halides with a U in our tests, it missed measured formation enthalpies by 0.03 eV per atom and volumes by 1% on average. Its competing phases and elements may have used any of our builds. Put on one zero, their energies agreed within 0.13 meV per atom in nine of ten, but about one magnetic run in fifty ended in another state."}, "notes": ["A learned potential took the relaxation's first steps, and DFT finished it. No distortion of lower symmetry was looked for, except any that an order of spins or orbitals brings, so the crystal may be unstable against one.", "The hull is built from a list of measured and predicted phases of these elements, in the same method. Most of those were relaxed by a learned potential and then loosely by DFT, which in a few left the potential's cell as it was.", "The energies of the metals with a U, and of O₂, F₂ and Cl₂, each have a shift that is fitted to measured formation enthalpies.", "In our tests on fluorides of Cr and Co, the method favoured the metal's higher valence by about 0.2 eV per metal atom, which bears on the energy above the hull.", "A label such as F1 counts that element's sites, in the structure's order.", "The formation energy is relative to bcc Rb, hcp Cd, Cr's fitted energy and F₂'s fitted energy.", "Our list of phases has no other structure of this formula, so none was compared.", "In our tests on five chlorides and bromides, the gap in r²SCAN with a U was up to 1.5 eV too narrow. We have tested no fluoride, whose gap may be several eV too narrow.", "r²SCAN+U can choose the wrong magnetic order, or give one to a crystal that really has none."], "values": {"formation_energy_eV_per_atom": -2.892, "energy_above_hull_meV_per_atom": 16, "band_gap_eV": 3.47, "gap_is_direct": true, "least_direct_gap_eV": 3.47, "density_g_per_cm3": 4.34, "volume_Å3_per_atom": 15.47, "magnetic_order": "antiferromagnetic", "kind_of_order_is_decided_in_this_method": true, "net_moment_μB_per_formula_unit": 0.0, "dimensions_of_bonding": 3, "is_polar": false, "nearest_neighbours_Å": {"Cr–F": 1.9, "Cd–F": 2.15, "Rb–F": 2.94}, "neighbours": {"Rb": "9 F (4 at 2.94, 1 at 3.00 and 4 at 3.08 Å) [2 more F at 3.68 Å]", "Cd": "8 F (2 at 2.15, 4 at 2.38 and 2 at 2.78 Å) [distorted CdF₈ hexagonal bipyramid]", "Cr": "6 F at 1.90 Å [CrF₆ octahedron, angles 84 to 96°]", "F1": "2 Cr at 1.90 Å (151° apart) and 2 Cd at 2.78 Å", "F2": "2 Cd at 2.15 Å (120° apart) and 1 Rb at 3.00 Å", "F3": "1 Cr at 1.90 Å, 1 Cd at 2.38 Å (Cr–F–Cd 117°) and 2 Rb at 2.94 and 3.08 Å"}, "shortest_distances_of_other_pairs_Å": {"Cd–Cr": 3.65, "Cr–Cr": 3.68, "Cd–Cd": 3.73, "Rb–Cr": 3.98}, "lowest_mixture_of_other_formulas": [{"formula": "CdF2", "space_group": "Fm-3m", "share_of_atoms": 0.333, "formation_energy_eV_per_atom": -2.509, "structure_is_from": "the Materials Project"}, {"formula": "Rb2Cr5F17", "space_group": "Cmcm", "share_of_atoms": 0.333, "formation_energy_eV_per_atom": -3.085}, {"formula": "Rb2CrF5", "space_group": "Pnma", "share_of_atoms": 0.333, "formation_energy_eV_per_atom": -3.13, "structure_is_from": "the Materials Project"}], "energy_above_that_mixture_meV_per_atom": 16}, "structure": {"cell": {"a": 7.359, "b": 7.462, "c": 10.142}, "sites": [["Rb", "4e", 0, 0.25, 0.5983], ["Cd", "4a", 0, 0, 0], ["Cr", "4c", 0.25, 0.25, 0.25], ["F", "4e", 0, 0.25, 0.2031], ["F", "4e", 0, 0.25, 0.8941], ["F", "16j", 0.2307, 0.0705, 0.3818]], "relaxed_in": "r²SCAN+U (U = 1 eV on Cr)", "before_relaxation": {"source": "a calculated one from the Alexandria database", "space_group": "Imma", "cell": {"a": 7.571, "b": 7.575, "c": 10.405}, "sites": [["Rb", "4e", 0, 0.25, 0.602], ["Cd", "4a", 0, 0, 0], ["Cr", "4c", 0.25, 0.25, 0.25], ["F", "4e", 0, 0.25, 0.2123], ["F", "4e", 0, 0.25, 0.8949], ["F", "16j", 0.2361, 0.0697, 0.3815]]}}, "notes_on_the_results": {"notes": ["Through its 8 F, Cd shares edges with 2 Cd and 4 Cr. Through its 6 F, Cr shares edges with 4 Cd, and corners with 2 Cr (Cr–F–Cr 151°). That count leaves out Rb.", "Occupations of the d shells' natural orbitals, out of 1 for each spin, with U = 1 eV on Cr: Cr, majority 0.97 × 3, 0.26, 0.22 and minority 0.21, 0.19, 0.10, 0.09, 0.08.", "The band gap is direct, at Γ."]}, "run_times": {"relaxation_and_ground_state": ["The learned potential PET-OMat, first guess at the structure, which DFT may not use (18 atoms): 8 s on 4 vCPUs (Intel Xeon).", "r²SCAN+U single point, 7 runs: from 14 s (18 atoms, 3×3×3 k-mesh, light settings) to 39 s (36 atoms, 16 k-points, spin-polarised, light settings) on 4 vCPUs (Intel Xeon), summing to 2.8 min.", "r²SCAN+U single point, 6 runs (spin-polarised): from 13 s (36 atoms, 16 k-points, light settings) to 24 s (72 atoms, 8 k-points, light settings) on 16 vCPUs (Intel Xeon), summing to 1.9 min.", "r²SCAN+U relaxation (18 atoms, 3×3×3 k-mesh, spin-polarised, 8 steps): 13 s on 16 vCPUs (Intel Xeon).", "r²SCAN+U single point with band energies, 2 runs (18 atoms, 5×5×5 k-mesh, spin-polarised): 9 s (bands at 5 k-points) and 27 s (bands at 77 k-points) on 16 vCPUs.", "Together these used 55 vCPU-minutes."]}}